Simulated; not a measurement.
{"formula": "HfNbGe", "space_group": "I4/mmm", "property": "orbital make-up of the electronic states", "method": {"name": "r²SCAN, with Löwdin's projections of the states", "program": "our DFT code", "known_error": "In our tests on 61 crystals, our DFT code and VASP agreed within 0.05 eV on a centre and 1 point on a share nine times in ten, but another choice of orbitals often changes a share by 10 to 60% of itself, and typically moves a centre by 0.1 eV, or by 0.3 for an early metal's d and 0.7 for a metal's p."}, "notes": ["Our DFT code projects the states on free atoms' orbitals, made orthogonal by Löwdin's method, and our own script averages over energy, so counts and shares are approximate.", "A shell's centre is the mean energy of the middle 80% of its filled states, over all its element's atoms, and its marks are the means around their 10% and 90% points. Its count includes its share of the bonds, so a formally empty shell has one too.", "Energies are from the Fermi level, and states are counted down to −17 eV. A shell may have gaps between its marks, so its centre is a mean and needn't be a level. Weight in a distant band can pull a mark far out, and the centre too.", "Densities of states are of both spins, and are converged to about 5%, except beside narrow peaks and in dips. Those at the Fermi level are averaged over about 0.1 eV, so beside a steep edge they take in its tail.", "The rest of the states lies in shells that aren't named, such as most elements' outer s, or in no orbital, as between the atoms. Most metals' empty p shells aren't projected on, so their neighbours' counts and shares take in part of that weight.", "These states are calculated without spin–orbit coupling, which would split Hf 5d."], "caution": "The crystal's structure or ground state is in some doubt; see the notes after the results.", "structure": {"cell": {"a": 3.847, "c": 14.782}, "sites": [["Hf", "4e", 0, 0, 0.1768], ["Nb", "4c", 0, 0.5, 0], ["Ge", "4e", 0, 0, 0.3636]], "relaxed_in": "r²SCAN", "starting_structure": "a calculated one, made by putting other elements into a structure from the Materials Project or the Crystallography Open Database and relaxing it with the learned potential PET-OMat"}, "values": {"filled_shells": {"Hf 5d": {"electrons_per_atom": 3.0, "centre_eV": -2.07, "lower_mark_eV": -6.3, "upper_mark_eV": -0.4}, "Nb 4d": {"electrons_per_atom": 4.3, "centre_eV": -2.13, "lower_mark_eV": -5.0, "upper_mark_eV": -0.5}, "Ge 4s": {"electrons_per_atom": 1.2, "centre_eV": -9.3, "lower_mark_eV": -10.2, "upper_mark_eV": -6.7}, "Ge 4p": {"electrons_per_atom": 3.0, "centre_eV": -3.18, "lower_mark_eV": -5.1, "upper_mark_eV": -1.5}}, "states_at_the_fermi_level_per_eV_per_atom": 0.45, "mean_states_per_eV_per_atom_in_ranges_from_the_fermi_level": {"−1.5 to 0 eV": 0.73, "−0.3 to 0 eV": 0.58, "0 to 0.3 eV": 0.33, "0 to 1.5 eV": 0.41}, "shares_at_the_fermi_level_percent": {"Nb 4d": 44, "Hf 5d": 36, "Ge 4p": 9, "the rest": 10}, "states_at_the_fermi_level_per_eV_per_atom_of_its_element": {"Hf 5d": 0.48, "Nb 4d": 0.59, "Ge 4s": 0.007, "Ge 4p": 0.12}}, "ground_state": {"method": "r²SCAN", "program": "our DFT code", "energy_above_hull_meV_per_atom": 7, "magnetic_order": "none"}, "notes_on_the_results": {"notes": ["Within 1.5 eV of the Fermi level the density of states, per eV and atom and averaged over about 0.1 eV, is highest (0.85) at −1.25 eV. Within 1.5 eV of the Fermi level it is lowest (0.22) at +0.35 eV.", "The remaining notes are on the crystal's structure and ground state.", "The crystal lies 7 meV per atom above another structure of this formula, one built by analogy with a form of ZrMnGe, in space group Pnma."]}, "run_times": {"this_property": ["Our DFT code, r²SCAN single point with density of states (6 atoms, 10×10×10 k-mesh, 18×18×18 k-mesh for the density of states): 22 s on 16 vCPUs (AMD EPYC)."]}}